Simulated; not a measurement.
{"formula": "Na4O(CO3)", "space_group": "P1", "property": "orbital make-up of the electronic states", "method": {"name": "r²SCAN, with Löwdin's projections of the states", "program": "our DFT code", "known_error": "In our tests on 61 crystals, our DFT code and VASP agreed within 0.05 eV on a centre and 1 point on a share nine times in ten, but another choice of orbitals often changes a share by 10 to 60% of itself, and typically moves a centre by 0.1 eV, or by 0.3 for an early metal's d and 0.7 for a metal's p."}, "notes": ["Our DFT code projects the states on free atoms' orbitals, made orthogonal by Löwdin's method, and our own script averages over energy, so counts and shares are approximate.", "A shell's centre is the mean energy of the middle 80% of its filled states, over all its element's atoms, and its marks are the means around their 10% and 90% points. Its count includes its share of the bonds, so a formally empty shell has one too.", "What a shell has below the lowest energy that is counted, as in the 2s bands of N, O and F, is left out, so its count can be short.", "Energies are from the valence-band top, and states are counted down to −12 eV. A shell may have gaps between its marks, so its centre is a mean and needn't be a level. Weight in a distant band can pull a mark far out, and the centre too.", "The shares of the highest filled and the lowest empty state are means over any states that are degenerate with them. Those within 0.3 eV can differ, since a flatter band nearby can outweigh that state.", "The remaining notes are on the crystal's structure and ground state.", "The gap in r²SCAN is typically 20 to 30% too narrow, by our tests."], "caution": "Some of these results are doubtful; see the notes after them.", "values": {"filled_shells": {"C 2p": {"electrons_per_atom": 1.4, "centre_eV": -7.44, "lower_mark_eV": -7.7, "upper_mark_eV": -6.9}, "O 2p": {"electrons_per_atom": 5.0, "centre_eV": -3.37, "lower_mark_eV": -8.0, "upper_mark_eV": -0.4}}, "shares_within_0.3_eV_of_the_valence_band_top_percent": {"O 2p": 96, "the rest": 4}, "shares_within_0.3_eV_of_the_conduction_band_bottom_percent": {"O 2p": 4, "the rest": 96}, "shares_of_the_highest_filled_state_percent": {"O 2p": 98, "the rest": 2}, "shares_of_the_lowest_empty_state_percent": {"O 2p": 1, "the rest": 99}}, "structure": {"cell": {"a": 3.602, "b": 5.579, "c": 6.472, "alpha": 88.29, "beta": 81.78, "gamma": 79.68}, "sites": [["Na", "1a", 0, 0, 0], ["Na", "1a", 0.118, 0.3521, 0.376], ["Na", "1a", 0.4561, 0.425, 0.7805], ["Na", "1a", 0.631, -0.027, 0.5773], ["C", "1a", 0.4517, 0.7372, 0.248], ["O", "1a", 0.0395, 0.1863, 0.6996], ["O", "1a", 0.5363, 0.6225, 0.4161], ["O", "1a", 0.4622, -0.0311, 0.2293], ["O", "1a", 0.3495, 0.6248, 0.1009]], "relaxed_in": "r²SCAN", "starting_structure": "a calculated one from the Alexandria database"}, "ground_state": {"method": "r²SCAN", "program": "our DFT code", "energy_above_hull_meV_per_atom": 50, "magnetic_order": "none"}, "notes_on_the_results": {"notes": ["The rest of the states lies in shells that aren't named, such as most elements' outer s, or in no orbital, as between the atoms. At the conduction-band bottom it is so large that the named shells are a poor description. Most metals' empty p shells aren't projected on, so their neighbours' counts and shares take in part of that weight.", "The remaining notes are on the crystal's structure and ground state.", "The crystal's relaxation moved far from the starting structure."]}, "run_times": {"this_property": ["Our DFT code, r²SCAN single point with density of states (9 atoms, 140 k-points, 1,440-point k-mesh for the density of states): 16 s on 16 vCPUs (AMD EPYC)."]}}